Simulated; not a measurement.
{"formula": "MgIn2TiO6", "space_group": "R3", "property": "surface energy and band edges", "of": {"face": "(0 0 0 1)", "terminations": ["In, with 3 O at 0.81 Å beneath it as cut", "Mg, with 3 O at 0.92 Å beneath it as cut"]}, "method": {"name": "r²SCAN on a slab", "program": "dft"}, "notes": ["The cut breaks 12.4 In–O (2.22 Å) and 12.4 Mg–O (2.22 Å) bonds per nm², for the two new faces together.", "The slab's two sides differ, so its energy and stress are their means, and any pair of numbers is in the order of the terminations.", "The slab is bare and stoichiometric. A learned potential (PET-OMat) chose its cut.", "The remaining notes are on the crystal's structure and ground state.", "In a wide-gap oxide of Ti, V, Nb, Ta, Mo or W, the gap in r²SCAN is typically 0 to 15% below the measured edge of absorption, by our tests."], "caution": "Some of these results are doubtful; see the notes after them.", "values": {"mean_surface_energy_J_per_m2": null, "ionisation_energy_eV": null, "electron_affinity_eV": null}, "structure": {"cell": {"a": 5.292, "c": 14.084}, "sites": [["Mg", "3a", 0, 0, 0], ["In", "3a", 0, 0, 0.2188], ["In", "3a", 0, 0, 0.7144], ["Ti", "3a", 0, 0, 0.502], ["O", "9b", 0.0045, 0.3776, 0.772], ["O", "9b", 0.0237, 0.7215, 0.6011]], "relaxed_in": "r²SCAN", "starting_structure": "a calculated one from the Alexandria database", "slab": {"atoms": 50, "thickness_A": 23.5, "surface_cell": {"a": 5.29, "b": 5.29, "gamma": 120.0}}}, "ground_state": {"method": "r²SCAN", "program": "dft", "energy_above_hull_meV_per_atom": 54, "magnetic_order": "none"}, "notes_on_the_results": {"notes": ["As cut, the slab has an electric field inside, from a polar cut or from charge that passes between its sides, and it wasn't relaxed. Another termination of this face needn't have one. Such a field tilts a slab's levels, and makes its energy depend on its thickness. So its figures are unreliable, and none is given as a value."], "on_the_method": {"known_error": "None applies, since it gives no value."}}, "run_times": {"this_property": ["The learned potential PET-OMat, first guess at the structure, which DFT may not use (10 atoms): 11 s on 4 vCPUs (AMD EPYC).", "The learned potential PET-OMat, screening and relaxations of candidate slabs, 6 runs (at most 128 atoms): from 59 s (1 face) to 11 min (14 faces) on 16 vCPUs (AMD EPYC), summing to 19 min.", "r²SCAN single point, 20 runs: from 14 s (20 atoms, 72 k-points) to 6.2 min (90 atoms, 55 k-points, cell with vacuum) on 16 vCPUs, summing to 34 min.", "r²SCAN single point, 7 runs: from 12 s (10 atoms, 108 k-points) to 57 s (40 atoms, 6 k-points, cell with vacuum) on 4 vCPUs (Intel Xeon), summing to 2.2 min.", "r²SCAN relaxation in a fixed cell, 2 runs (9 k-points, cell with vacuum): 37 s (40 atoms, 6 steps) and 1.8 min (60 atoms, 7 steps) on 16 vCPUs (Intel Xeon).", "r²SCAN single point with band energies (60 atoms, 12 k-points, bands at 29 k-points, cell with vacuum): 1.9 min on 16 vCPUs (Intel Xeon).", "r²SCAN single point with band energies (10 atoms, 4×4×4 k-mesh, bands at 1 k-point): 6 s on 4 vCPUs (Intel Xeon).", "HSE06 single point with band energies (10 atoms, 4×4×4 k-mesh, bands at 2 k-points): 17 s on 16 vCPUs (AMD EPYC).", "HSE06 single point (40 atoms, 6 k-points, cell with vacuum): 73 s on 16 vCPUs (Intel Xeon).", "Together these used 16 vCPU-hours.", "These runs were for 7 cuts of its faces together."]}}